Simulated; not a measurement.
{"material": "amorphous As₄₂Sb₁₇Se₂₉Te₁₂", "family": "selector and phase-change alloys", "design": {"base": "As", "second": "Sb", "second_percent": 17, "third": "Te", "third_percent": 12, "fourth": "Se", "fourth_percent": 29}, "nominal_atomic_percent": {"As": 42.0, "Sb": 17.0, "Se": 29.0, "Te": 12.0}, "method": "One cell of this glass, which learned potentials quenched from the melt and DFT then relaxed. One cell's values scatter about the glass's. The melts were cooled under a load, which was chosen to bring six trial glasses near their measured densities. So fast a quench leaves more disorder than a real glass has, and the composition may really crystallise or unmix. VASP then calculated the cells in r²SCAN+rVV10 at one k-point, without spin. A cell counts as relaxed if no force is over 0.15 eV/Å. A learned potential proposes how the ions follow a strain or a field, and directions in which it slides are pinned. That can leave one cell's modulus a fifth too high. The moduli are Voigt's averages, an upper bound. Neighbours are counted within 0.4 Å of the sum of their covalent radii but not across four-membered rings, and their means are over the atoms. The mean bond length averages each kind of bond's median. The formation energy is from the elements' crystals and molecules, whose runs had their own cutoff and k-meshes, with no correction. The electrons' responses are plain r²SCAN's. The spectrum is of independent electrons on a finer mesh, with the empty bands raised by HSE06's shift. Tauc's line is fitted where α is 100,000 to 400,000 per cm. The index is at 1550 nm, from that spectrum alone. The index leaves out the defects' absorption, below the Tauc gap or under 0.25 eV in r²SCAN. A nearly gapless cell's index can be a fifth from the others'.", "check_against_measurements": {"summary": "Against measurements on chalcogenide films and glasses, this method's mean error, and its root-mean-square error in a change, were: density 3% low and 4% (32 cases, and 1 with no value); Young's modulus 14% low and 20% (32 cases); index 7% high and 11% (18 cases); dielectric constant κ 4% high and 24% (8 cases, and 2 with no value); Tauc gap 22% low and 29% (27 cases). Over amorphous materials of all sorts, they were 1% high and 2% for 50 bond lengths, and 1% high and 13% for 53 coordination numbers. Between like materials the Tauc gap did no better than predicting no change. There were too few cases to judge dielectric constant κ. No formation energy or thermal conductivity was compared.", "properties": {"density": {"bar": "met", "least_change_taken_as_resolved": "10%"}, "Young's modulus": {"bar": "missed, with an error in a change of 20%, against a bar of 13% and 44% for predicting no change", "least_change_taken_as_resolved": "22%"}, "refractive index": {"bar": "missed, with an error in a change of 11%, against a bar of 3.5% and 22% for predicting no change", "least_change_taken_as_resolved": "13%"}, "mean bond length": {"bar": "missed, with an error in a change of 2.7% among films, against a bar of 2% and 22% for predicting no change", "least_change_taken_as_resolved": "4%"}, "mean coordination number": {"bar": "missed, with an error in a change of 13% (15% among films), against a bar of 10% and 69% for predicting no change", "least_change_taken_as_resolved": "17%"}}, "failed": {"Tauc gap, between like materials": "an error in a change of 29%, against a bar of 9% and 24% for predicting no change"}}, "atoms_in_the_cell": {"As": 43, "Sb": 17, "Se": 29, "Te": 12}, "density_g_per_cm3": 5.096, "youngs_modulus_gpa": 18.509, "mean_coordination": 2.634, "mean_bond_length_angstrom": 2.569, "formation_energy_ev_per_atom": 0.001, "refractive_index": 3.707, "tauc_gap_ev": 1.001, "bulk_modulus_gpa": 16.584, "shear_modulus_gpa": 7.043, "hse06_gap_between_levels_at_gamma_ev": 0.965, "failures": ["It gave no response to a field. Its Born charges missed their sum rule by over 0.1 e an atom, as a stalled run's can, and it is left out."], "structure_from_the_learned_potential": {"cubic_cell_side_angstrom": 14.364, "positions_angstrom": {"As": [[2.352, 6.499, 10.063], [1.182, 10.894, 2.811], [9.054, 6.69, 1.492], [1.196, 8.562, 1.963], [4.675, 13.974, 0.64], [9.582, 7.291, 12.605], [10.743, 0.237, 3.773], [8.415, 5.729, 3.659], [4.585, 1.673, 13.551], [6.311, 1.848, 8.98], [8.6, 13.766, 10.439], [6.556, 8.694, 3.1], [0.309, 7.443, 11.119], [8.214, 6.771, 10.565], [10.39, 11.706, 13.192], [13.752, 7.407, 3.233], [14.151, 5.667, 12.793], [14.07, 14.062, 2.14], [14.27, 1.456, 0.377], [11.656, 13.94, 1.559], [8.373, 10.304, 2.51], [6.869, 7.649, 0.898], [7.438, 3.931, 8.267], [3.662, 5.26, 7.163], [10.213, 8.689, 2.425], [13.155, 11.134, 3.301], [11.818, 1.824, 0.571], [8.051, 9.724, 0.134], [3.104, 2.949, 0.673], [12.684, 9.142, 4.621], [12.7, 10.826, 0.876], [10.246, 0.913, 11.692], [8.8, 4.412, 10.256], [10.832, 5.511, 4.24], [0.571, 9.578, 12.571], [0.45, 12.12, 0.74], [6.868, 3.811, 11.824], [13.77, 8.661, 0.245], [12.293, 3.32, 2.501], [10.771, 4.348, 6.452], [8.55, 3.21, 6.126], [5.482, 5.473, 8.809], [4.949, 3.54, 10.253]], "Sb": [[7.618, 13.829, 5.792], [2.521, 0.68, 12.087], [4.901, 12.527, 10.861], [13.743, 2.021, 10.5], [1.411, 7.951, 6.875], [12.085, 13.016, 9.088], [2.053, 4.482, 11.835], [11.548, 9.106, 9.443], [0.097, 0.317, 6.636], [4.553, 10.238, 2.24], [3.608, 0.184, 4.595], [7.85, 10.73, 7.984], [4.269, 10.608, 6.387], [4.137, 8.408, 10.722], [8.11, 1.561, 0.722], [4.772, 3.198, 2.792], [2.856, 2.673, 7.436]], "Se": [[12.438, 1.821, 4.406], [5.431, 1.715, 6.752], [1.877, 12.973, 5.752], [2.155, 2.465, 4.938], [9.267, 1.1, 7.032], [2.744, 0.029, 2.079], [11.276, 1.762, 9.645], [9.286, 2.035, 3.033], [6.78, 14.209, 11.957], [6.302, 9.018, 6.843], [6.252, 12.817, 7.834], [2.964, 12.53, 12.671], [6.423, 0.24, 2.183], [12.364, 4.607, 11.605], [0.253, 3.392, 1.775], [13.321, 7.207, 9.16], [5.263, 11.912, 4.105], [8.968, 12.928, 0.157], [6.565, 6.152, 12.279], [13.371, 10.862, 9.816], [11.486, 8.64, 12.005], [12.476, 13.061, 6.436], [3.669, 0.169, 9.774], [0.176, 14.01, 9.307], [9.253, 11.533, 11.01], [9.263, 11.763, 6.047], [14.086, 9.885, 6.396], [3.151, 8.653, 5.047], [4.067, 5.675, 3.215]], "Te": [[6.94, 4.109, 1.226], [0.084, 3.768, 8.46], [3.476, 5.377, 14.078], [2.975, 8.926, 13.281], [12.177, 13.618, 12.339], [5.486, 5.492, 5.327], [9.879, 6.405, 7.788], [10.644, 5.045, 13.531], [0.292, 5.946, 5.177], [9.658, 7.81, 4.935], [2.748, 10.273, 9.222], [5.889, 11.072, 14.194]]}}, "structure_relaxed_by_dft": {"cubic_cell_side_angstrom": 14.373, "positions_angstrom": {"As": [[2.289, 6.624, 10.132], [1.229, 10.856, 2.849], [9.033, 6.623, 1.471], [1.127, 8.549, 1.944], [4.708, 13.999, 0.614], [9.559, 7.276, 12.6], [10.71, 0.218, 3.781], [8.45, 5.623, 3.641], [4.64, 1.736, 13.594], [6.401, 1.867, 8.892], [8.533, 13.839, 10.464], [6.586, 8.646, 3.11], [0.227, 7.54, 11.105], [8.238, 6.732, 10.534], [10.369, 11.78, 13.318], [13.646, 7.458, 3.202], [14.154, 5.761, 12.816], [14.216, 14.155, 2.256], [14.311, 1.439, 0.384], [11.806, 13.907, 1.651], [8.399, 10.288, 2.52], [6.858, 7.652, 0.879], [7.478, 4.002, 8.199], [3.65, 5.176, 7.173], [10.239, 8.633, 2.427], [13.207, 11.196, 3.312], [11.822, 1.725, 0.544], [8.068, 9.688, 0.146], [3.091, 2.998, 0.671], [12.63, 9.208, 4.616], [12.675, 10.913, 0.922], [10.232, 1.015, 11.633], [8.778, 4.359, 10.252], [10.902, 5.517, 4.231], [0.528, 9.696, 12.58], [0.476, 12.167, 0.83], [6.784, 3.765, 11.806], [13.729, 8.747, 0.222], [12.212, 3.301, 2.43], [10.88, 4.317, 6.468], [8.663, 3.198, 6.101], [5.48, 5.485, 8.791], [4.931, 3.487, 10.135]], "Sb": [[7.595, 13.776, 5.918], [2.585, 0.784, 12.07], [4.921, 12.554, 10.955], [13.795, 1.947, 10.516], [1.423, 7.923, 6.808], [12.016, 13.01, 8.971], [2.028, 4.568, 11.866], [11.463, 9.081, 9.447], [0.147, 0.311, 6.623], [4.585, 10.205, 2.278], [3.6, 0.207, 4.524], [7.83, 10.641, 8.101], [4.301, 10.594, 6.347], [4.095, 8.501, 10.817], [8.151, 1.4, 0.605], [4.807, 3.221, 2.751], [2.854, 2.571, 7.414]], "Se": [[12.357, 1.85, 4.429], [5.503, 1.549, 6.666], [1.882, 12.985, 5.686], [2.132, 2.455, 4.908], [9.235, 1.116, 7.129], [2.727, 0.022, 2.042], [11.347, 1.765, 9.57], [9.317, 2.009, 2.899], [6.757, 14.358, 12.03], [6.339, 9.011, 6.752], [6.232, 12.728, 7.927], [2.931, 12.643, 12.698], [6.417, 0.284, 2.184], [12.405, 4.617, 11.654], [0.18, 3.419, 1.747], [13.178, 7.137, 9.184], [5.278, 11.938, 4.086], [9.123, 12.956, 0.505], [6.457, 6.118, 12.149], [13.294, 10.846, 9.746], [11.395, 8.729, 12.034], [12.534, 13.057, 6.358], [3.731, 0.177, 9.782], [0.123, 13.964, 9.292], [9.169, 11.649, 11.138], [9.378, 11.774, 6.355], [14.112, 9.866, 6.38], [3.19, 8.61, 5.002], [4.167, 5.726, 3.218]], "Te": [[7.016, 4.025, 1.191], [0.266, 3.746, 8.521], [3.512, 5.412, 14.084], [2.889, 9.013, 13.341], [12.092, 13.663, 12.314], [5.494, 5.39, 5.368], [9.958, 6.375, 7.807], [10.658, 5.069, 13.567], [0.242, 5.97, 5.089], [9.688, 7.773, 4.932], [2.748, 10.318, 9.216], [5.901, 11.067, 14.215]]}}, "run_times": ["melt and quench on a learned NEP in LAMMPS, and an anneal on PET-MAD-S 1.6, 6 runs (99 to 101 atoms): 1,649 to 1,862 s each on 4 vCPUs (AMD EPYC).", "r²SCAN+rVV10 relaxation in VASP, 6 runs (99 to 101 atoms): 368 to 2,104 s each on 16 vCPUs (AMD EPYC, Intel Xeon).", "r²SCAN response to a field in VASP, 3 runs (99 to 101 atoms): 1,541 to 5,439 s each on 16 vCPUs (AMD EPYC, Intel Xeon).", "r²SCAN+rVV10 elastic constants in VASP, 6 runs (99 to 101 atoms): 744 to 1,152 s each on 16 vCPUs (AMD EPYC, Intel Xeon).", "HSE06 levels in VASP, 4 runs (99 to 101 atoms): 158 to 258 s each on 16 vCPUs (AMD EPYC, Intel Xeon).", "r²SCAN optical spectrum in VASP, 4 runs (99 to 101 atoms): 404 to 1,031 s each on 16 vCPUs (AMD EPYC, Intel Xeon).", "r²SCAN+rVV10 force constants in VASP (99 atoms): 457 s on 16 vCPUs (AMD EPYC).", "r²SCAN response to a field in VASP, with no result: 4,656 s on 16 vCPUs (Intel Xeon)."]}